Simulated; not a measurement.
{"formula": "Pt5In3", "space_group": "Cmmm", "property": "plasma frequency and Fermi velocity", "method": {"name": "r²SCAN", "program": "The DFT code and BoltzTraP2 26.3.1", "known_error": "In our tests on 28 metals, its plasma frequencies missed the measured ones by 13% in the median and were mostly too high, most of all in the magnets Fe and FeSn, at 1.7 and 2.6 times the measured."}, "notes": ["BoltzTraP2 interpolated the bands from 258 irreducible k-points. The sums over the Fermi surface are at 300 K, without spin–orbit coupling. The plasma frequency is Drude's, unscreened. All electrons are taken to have one mean free path λ, which isn't calculated. Correlations that make electrons heavier are left out."], "caution": "The crystal's structure or ground state is in some doubt; see the notes after the results.", "values": {"plasma_frequency_eV": 4.81, "rms_fermi_velocity_1e5_m_per_s": 7.04, "resistivity_times_mean_free_path_1e-16_ohm_m2": 16.3, "lowest_plasma_frequency_eV": 3.65, "highest_plasma_frequency_eV": 5.54, "resistivity_times_mean_free_path_along_best_axis_1e-16_ohm_m2": 12.6, "resistivity_times_mean_free_path_along_worst_axis_1e-16_ohm_m2": 30.3}, "structure": {"cell": {"a": 7.848, "b": 8.245, "c": 4.175}, "sites": [["Pt", "2a", 0, 0, 0], ["Pt", "4e", 0.25, 0.25, 0], ["Pt", "4h", 0.2758, 0, 0.5], ["In", "2b", 0.5, 0, 0], ["In", "4j", 0, 0.2193, 0.5]], "relaxed_in": "r²SCAN", "starting_structure": "a calculated one from the Alexandria database"}, "ground_state": {"method": "r²SCAN", "program": "dft", "energy_above_hull_meV_per_atom": 52, "magnetic_order": "none"}, "notes_on_the_results": {"notes": ["The plasma frequency is 5.54 eV along a, 5.03 along c and 3.65 along b, with a root mean square of 4.81. On their own k-mesh, these sums have 0.30 states per eV and atom at the Fermi level.", "The resistivity times λ is 12.6 × 10⁻¹⁶ Ω m² along a, 14.0 along c and 30.3 along b, with a harmonic mean of 16.3.", "The remaining notes are on the crystal's structure and ground state.", "Learned potentials relaxed some other structures of this formula and put them higher, and DFT didn't calculate them, so one may still be lower."]}, "run_times": {"this_property": ["r²SCAN single point with band energies (8 atoms, 336 k-points, bands at 97 k-points): 17 s on 4 vCPUs (AMD EPYC).", "r²SCAN single point with band energies, 2 runs (8 atoms, 336 k-points): 10 s (bands at 258 k-points) and 14 s (bands at 320 k-points) on 16 vCPUs (AMD EPYC).", "BoltzTraP2, band interpolation and Boltzmann transport, 2 runs (8 atoms, 5 bands): 23 s (97 irreducible k-points) and 23 s (258 irreducible k-points) on 4 vCPUs (AMD EPYC).", "Together these used 11 vCPU-minutes."]}}